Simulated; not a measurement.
{"formula": "Cu2HfSe3", "space_group": "C2/m", "property": "large polarons", "method": {"name": "r²SCAN, by Fröhlich's model and Feynman's solution of it, from the band masses, the Born charges and the vibrations at Γ", "program": "dft", "known_error": "In our tests on six simple semiconductors and halides, the electrons' coupling lay within 20% of the value that follows from measurements in five (listed by Devreese, arXiv:cond-mat/0004497) and was half of it in CuCl (whose measured phonon we took from memory), and holes, edges of d or f bands and compounds of Pb, Bi or Po weren't tested."}, "notes": ["Spin–orbit coupling is left out. Where an edge is made of the levels of Hf or Se, other than s levels, it can change that carrier's mass severalfold, and the other values change with the mass.", "Masses are in electron masses, at the polar phonons' energy from each band edge, and α is the Fröhlich coupling. The model leaves out short-range forces, which can trap a carrier whatever its α.", "Here k is in the reciprocal vectors of the cell that is given.", "The remaining notes are on the crystal's structure and ground state.", "r²SCAN puts Cu's and Ag's filled d levels too high, so such a compound's gap is typically 0.6 to 1.1 eV too narrow, and can close."], "caution": "Some of these results are doubtful; see the notes after them.", "structure": {"cell": {"a": 19.151, "b": 3.855, "c": 6.842, "beta": 96.83}, "sites": [["Cu", "4i", 0.045, 0, 0.1596], ["Cu", "4i", 0.2906, 0, 0.5587], ["Hf", "4i", 0.3524, 0, 0.9525], ["Se", "4i", 0.0848, 0, 0.8328], ["Se", "4i", 0.2459, 0, 0.2153], ["Se", "4i", 0.4161, 0, 0.6451]], "relaxed_in": "r²SCAN", "starting_structure": "a calculated one, made by putting other elements into a structure from the Materials Project or the Crystallography Open Database and relaxing it with the learned potential PET-OMat"}, "values": {"electron_frohlich_coupling": 0.776, "electron_polaron_binding_meV": 17, "electron_polaron_mass_m_e": 0.96, "hole_frohlich_coupling": null, "hole_polaron_binding_meV": null, "hole_polaron_mass_m_e": null, "mean_longitudinal_polar_phonon_meV": 21}, "ground_state": {"method": "r²SCAN", "program": "dft", "energy_above_hull_meV_per_atom": 0, "magnetic_order": "none"}, "notes_on_the_results": {"notes": ["ε∞ is 9.62 and ε₀ is 14.6, and 1/ε∞ − 1/ε₀, as a mean over directions, is 0.0328. The longitudinal polar modes that screen most lie between 14 and 27 meV.", "Electrons, at the zone-boundary point k = (0, 0, 0.5): the conductivity mass is 0.79, and α uses ⟨√m⟩² = 0.96. Summed over the polar modes, α is 0.78, and with a mean phonon of 21 meV the length √(ħ/2mω) is 13.7 Å. The polaron is bound by 16.5 meV, and its mass is 0.96. With the band's anisotropy, the coupling is taken to add to the polaron's mass as α = 1.07 would in a round band. By direction and band, the masses run from about 0.39 to 2.8 or more, so one mass stands for them only roughly. Another valley at the zone-boundary point k = (1, 0, 0), 0.12 eV further from the gap, is left out.", "Holes, at Γ: the conductivity mass is 0.53, and α uses ⟨√m⟩² = 0.78. Summed over the polar modes, α is 0.67, and with a mean phonon of 21 meV the length √(ħ/2mω) is 15.1 Å. The polaron is bound by 14.4 meV, and its mass is 0.65. With the band's anisotropy, the coupling is taken to add to the polaron's mass as α = 1.14 would in a round band. By direction and band, the masses run from about 0.21 to 3.3 or more, so one mass stands for them only roughly. None of these numbers for the holes counts as a value, since in r²SCAN another valley at the zone-boundary point k = (1, 0, 0), or a flat stretch of the band, lies within 0.05 eV of their edge, and the model leaves that out.", "With so narrow a calculated gap, ε∞ and a light band's mass can be far off, and the polarons' values with them."]}, "run_times": {"this_property": ["r²SCAN DFPT Γ-point phonons, permittivity and Born charges with their ground state (12 atoms, 135 k-points, 600-point k-mesh for the density and further k-points of its own for the field's response): 11 min on 16 vCPUs (Intel Xeon).", "r²SCAN single point with band energies, 2 runs (12 atoms, 135 k-points, bands at 105 k-points): 10 to 30 s each on 16 vCPUs.", "r²SCAN single point with band energies, 4 runs (12 atoms, 135 k-points): from 26 s (bands at 10 k-points) to 34 s (bands at 5 k-points) on 4 vCPUs (Intel Xeon), summing to 2.0 min.", "Together these used 3.4 vCPU-hours."]}}